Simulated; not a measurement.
{"formula": "Ag5Au4Sn", "space_group": "C2/m", "property": "Mössbauer parameters", "of": {"nucleus": "197Au"}, "method": {"name": "r²SCAN", "program": "dft", "known_error": "Those of linear gold(I) were 11 to 38% too small, and those of square-planar gold(III) up to 1.9 mm/s off, most of all where the measured one is near zero."}, "notes": ["Spin–orbit coupling is left out, which can move the gradients at and beside Au and Sn. In our tests it moved some heavy elements' by next to nothing, and Bi's in Bi₂Se₃ by over half."], "caution": "Some of these results are doubtful; see the notes after them.", "structure": {"cell": {"a": 15.239, "b": 3.015, "c": 8.153, "beta": 105.59}, "sites": [["Ag", "2a", 0, 0, 0], ["Ag", "4i", 0.2007, 0, 0.1011], ["Ag", "4i", 0.3975, 0, 0.7049], ["Au", "4i", 0.2018, 0, 0.6017], ["Au", "4i", 0.3986, 0, 0.1892], ["Sn", "2c", 0, 0, 0.5]], "relaxed_in": "r²SCAN", "starting_structure": "a calculated one from the Alexandria database"}, "values": {"sites": {"Au1": {"isomer_shift_mm_per_s": null, "quadrupole_splitting_mm_per_s": 0.51, "Vzz_1e21_V_per_m2": 4.71, "asymmetry": 0.32, "Vzz_axis": "at 22° to its shortest bond (to Ag)"}, "Au2": {"isomer_shift_mm_per_s": null, "quadrupole_splitting_mm_per_s": 0.54, "Vzz_1e21_V_per_m2": 5.06, "asymmetry": 0.07, "Vzz_axis": "at 32° to its shortest bond (to Ag)"}}}, "ground_state": {"method": "r²SCAN", "program": "dft", "energy_above_hull_meV_per_atom": 66, "magnetic_order": "none"}, "notes_on_the_results": {"notes": ["The parameters are for atoms at rest. Velocities are for the γ ray of 77.3 keV. The splitting has the sign of eQVzz, for the ground level's tabulated quadrupole moment Q of +547 mb (Stone, IAEA, INDC(NDS)-0833, 2021). A site's number counts its element's sites in the structure's order.", "At Au1 the isomer shift comes out as +0.12 mm/s.", "At Au1, a coarser mesh of k-points changes the quadrupole splitting by 0.03 mm/s.", "At Au2 the isomer shift comes out as +0.73 mm/s.", "By Löwdin's projections in the DFT code, Au1's d orbitals hold 9.78 electrons, and dxy + dx²−y² − (dxz + dyz)/2 − dz² is +0.02, with z along the axis of Vzz; Au2's d orbitals hold 9.77 electrons, and dxy + dx²−y² − (dxz + dyz)/2 − dz² is +0.02, with z along the axis of Vzz. These counts move charge from anions to cations, so they compare only between sites with like neighbours, and to about 0.03 electron. A positive imbalance makes Vzz more positive, but uneven p orbitals, which aren't counted, often outweigh it.", "The isomer shift is against a source in Pt, from the density at the nucleus by a straight line that is fitted to the measured shifts of 12 sites. It misses those by nearly a fifth of their range, so the shift isn't given as a value.", "The remaining notes are on the crystal's structure and ground state.", "Another structure of this formula, one from Alexandria in space group P-1, lies 36 meV per atom below the crystal."]}, "run_times": {"this_property": ["r²SCAN single point with electric field gradients (10 atoms, 2,430 k-points): 49 s on 16 vCPUs (Intel Xeon).", "r²SCAN single point with electric field gradients on a coarser k-mesh as a check (10 atoms, 1,176 k-points): 72 s on 16 vCPUs (Intel Xeon).", "r²SCAN single point (10 atoms, 480 k-points): 20 s on 16 vCPUs (Intel Xeon).", "Together these used 38 vCPU-minutes."]}}